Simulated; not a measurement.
{"material": "amorphous Mg₀.₇In₀.₃O₁.₁₅ on 4H-SiC", "family": "amorphous insulators on GaN and silicon carbide", "design": {"channel": "4H-SiC", "host": "Mg", "guest": "In", "share": 0.3, "nitrogen": 0}, "what": "one cell of amorphous Mg₀.₇In₀.₃O₁.₁₅", "formula": "In18Mg42O69", "method": "Quenched from the melt with the learned potential PET-MAD, which also gave the vibrations, and relaxed with its cell in r²SCAN (our DFT code). The gap with vibrations is from one snapshot, so its difference from the gap at rest is noisy. A gap is at Γ. It passes over one filled level for every 20 anions, and up to as many empty ones that are spread over fewer than ten atoms. The optical permittivity is from r²SCAN in VASP.", "check_against_measurements": {"summary": "Barriers for holes were compared with 18 photoemission values from three groups, mostly of simple oxides on GaN. A change of insulator within one group's values was 0.63 eV off, against 1.03 eV for predicting no change, but among the metal oxides alone it was hardly better than predicting no change. Barriers for electrons failed the same check (1.6 eV off, no better than no change), and oxynitrides, the interface's own dipole and the other properties are unchecked.", "properties": {"barrier for holes": {"bar": "missed, with an error in a change of 0.63 eV, where 0.5 was allowed and predicting no change gives 1.03", "least_change_taken_as_resolved": "0.65 eV"}}, "failed": {"barrier for electrons": "an error in a change of 1.63 eV, against a bar of 0.50 and 1.60 for predicting no change"}}, "known_limit": "Against 12 measured cases on GaN and SiC, ten of this method's conduction edges were within about 0.8 eV, as often high as low. MgO's was about 3 eV too low, and that of an oxide of Al and Ti 1.5 eV too high. So a change in the barrier for electrons between insulators was no better than predicting none.", "caveats": ["By our own rule, a cell is partly crystallised if its cations' strongest Bragg peak is over half a perfect crystal's. Glassy ones have 0.15 to 0.4 of it, and some lie between.", "The hybrid's gaps of these glasses can miss those of real films by about 2 eV either way. Silica's is 9.9 eV against a measured 8.9 (Afanas'ev and Stesmans, 2000), and MgO's barriers on GaN are 2.3 eV for holes and 0.1 for electrons, against a measured 1.2 and 2.8 (Supardan and colleagues, 2019)."], "quench_ps": 13.8, "partly_crystallised": false, "density_g_cm3": 4.267, "optical_permittivity_zz": 3.446, "gap_ev": {"r2scan": 2.088, "hse06": 3.066, "dielectric_dependent_pbe0": 4.159, "dielectric_dependent_pbe0_with_vibrations": 4.031}, "cations": {"In": {"anions_around": 5.167, "median_bond_angstrom": 2.139}, "Mg": {"anions_around": 4.667, "median_bond_angstrom": 2.028}}, "largest_force_left_ev_angstrom": 0.016, "structure_from_learned_potential": {"lattice_angstrom": [[11.791, 0.0, 0.0], [0.0, 11.791, 0.0], [0.0, 0.0, 11.791]], "sites_fractional": [["Mg", 0.8695, 0.2267, 0.6984], ["O", 0.2648, 0.1508, 0.6466], ["O", 0.6997, 0.0158, 0.8815], ["O", 0.5492, 0.7378, 0.9076], ["In", 0.3795, 0.7826, 0.8931], ["O", 0.8658, 0.0513, 0.1115], ["O", 0.9447, 0.23, 0.546], ["Mg", 0.7722, 0.176, 0.2817], ["O", 0.4709, 0.3201, 0.2679], ["In", 0.5953, 0.6835, 0.7403], ["Mg", 0.9668, 0.5408, 0.5098], ["Mg", 0.1057, 0.2875, 0.3612], ["Mg", 0.7406, 0.4078, 0.9385], ["Mg", 0.223, 0.4461, 0.587], ["In", 0.8234, 0.6666, 0.8907], ["In", 0.5252, 0.073, 0.839], ["O", 0.1616, 0.1324, 0.4252], ["O", 0.5523, 0.1543, 0.0026], ["In", 0.1655, 0.3467, 0.0532], ["Mg", 0.9596, 0.2958, 0.8941], ["O", 0.1892, 0.2707, 0.2156], ["O", 0.026, 0.4371, 0.3871], ["O", 0.7283, 0.2482, 0.4363], ["O", 0.9801, 0.8376, 0.1552], ["In", 0.1583, 0.8346, 0.162], ["Mg", 0.5398, 0.7898, 0.5163], ["O", 0.7307, 0.7991, 0.7721], ["Mg", 0.4645, 0.3446, 0.6724], ["O", 0.6722, 0.5537, 0.8361], ["O", 0.4195, 0.0713, 0.3935], ["O", 0.6711, 0.6906, 0.5674], ["In", 0.2083, 0.0992, 0.2233], ["O", 0.9976, 0.4091, 0.1314], ["O", 0.8644, 0.909, 0.6197], ["Mg", 0.6698, 0.948, 0.2926], ["Mg", 0.4711, 0.2946, 0.9569], ["O", 0.5783, 0.4131, 0.001], ["O", 0.7909, 0.7987, 0.0097], ["O", 0.6151, 0.4196, 0.6362], ["O", 0.195, 0.8012, 0.5129], ["In", 0.0814, 0.5299, 0.2469], ["Mg", 0.4723, 0.1571, 0.2526], ["O", 0.2843, 0.5372, 0.2701], ["O", 0.9956, 0.1505, 0.772], ["O", 0.5016, 0.2346, 0.5393], ["O", 0.0704, 0.4256, 0.8897], ["Mg", 0.9596, 0.7432, 0.3358], ["O", 0.9289, 0.2355, 0.294], ["Mg", 0.5437, 0.5773, 0.963], ["O", 0.4688, 0.2346, 0.7983], ["O", 0.3023, 0.5755, 0.5095], ["O", 0.8276, 0.3499, 0.7964], ["Mg", 0.0917, 0.0764, 0.9322], ["O", 0.4384, 0.7781, 0.3887], ["Mg", 0.7681, 0.4723, 0.7061], ["O", 0.7434, 0.1313, 0.6419], ["Mg", 0.8367, 0.736, 0.1566], ["Mg", 0.6643, 0.8564, 0.9211], ["O", 0.0047, 0.6693, 0.9075], ["O", 0.2362, 0.817, 0.9966], ["Mg", 0.8454, 0.4676, 0.1719], ["Mg", 0.9204, 0.9135, 0.0182], ["Mg", 0.0274, 0.8345, 0.5477], ["O", 0.2602, 0.3365, 0.4624], ["O", 0.314, 0.3943, 0.7165], ["O", 0.5466, 0.9859, 0.6865], ["Mg", 0.9504, 0.2389, 0.1299], ["Mg", 0.2956, 0.9937, 0.0045], ["O", 0.453, 0.9463, 0.9481], ["O", 0.2642, 0.8418, 0.7692], ["Mg", 0.8159, 0.8892, 0.4497], ["Mg", 0.1491, 0.9627, 0.4388], ["O", 0.1999, 0.6234, 0.7711], ["Mg", 0.9707, 0.9836, 0.7352], ["O", 0.3086, 0.3405, 0.9491], ["Mg", 0.0075, 0.5327, 0.0087], ["Mg", 0.8287, 0.1224, 0.4956], ["O", 0.1175, 0.7004, 0.2924], ["In", 0.2739, 0.7007, 0.377], ["Mg", 0.4961, 0.738, 0.2324], ["In", 0.3209, 0.6088, 0.1056], ["O", 0.1453, 0.0092, 0.0853], ["O", 0.7185, 0.3877, 0.248], ["O", 0.0974, 0.9782, 0.6233], ["O", 0.3736, 0.0626, 0.1561], ["Mg", 0.3943, 0.9253, 0.2942], ["O", 0.6321, 0.1085, 0.2124], ["O", 0.0173, 0.9271, 0.8817], ["In", 0.7283, 0.1292, 0.0276], ["Mg", 0.6065, 0.329, 0.3681], ["O", 0.3299, 0.7587, 0.1978], ["In", 0.0942, 0.1603, 0.6005], ["Mg", 0.295, 0.2365, 0.8], ["O", 0.4564, 0.7346, 0.6534], ["O", 0.5128, 0.6028, 0.1363], ["Mg", 0.7195, 0.969, 0.7055], ["Mg", 0.8828, 0.3405, 0.4208], ["O", 0.8194, 0.2785, 0.02], ["Mg", 0.3229, 0.1849, 0.489], ["O", 0.8296, 0.5329, 0.0144], ["O", 0.0659, 0.4699, 0.6174], ["O", 0.1646, 0.5359, 0.0771], ["O", 0.3755, 0.5957, 0.9351], ["O", 0.5455, 0.4887, 0.384], ["O", 0.5422, 0.8909, 0.2036], ["O", 0.2483, 0.084, 0.8699], ["O", 0.6349, 0.9214, 0.4672], ["In", 0.0376, 0.5492, 0.7658], ["In", 0.2823, 0.71, 0.64], ["In", 0.3711, 0.442, 0.3825], ["O", 0.7943, 0.8251, 0.2922], ["Mg", 0.5175, 0.0106, 0.0928], ["O", 0.2265, 0.9377, 0.2979], ["O", 0.9308, 0.7057, 0.5045], ["Mg", 0.8231, 0.7373, 0.635], ["O", 0.8189, 0.4607, 0.5278], ["O", 0.9066, 0.6084, 0.2385], ["O", 0.8708, 0.6051, 0.7247], ["O", 0.0545, 0.2172, 0.0038], ["O", 0.9938, 0.905, 0.3997], ["In", 0.5695, 0.4423, 0.1753], ["In", 0.6641, 0.5324, 0.4986], ["O", 0.8037, 0.0348, 0.3639], ["Mg", 0.6603, 0.2656, 0.588], ["In", 0.5385, 0.0571, 0.5264], ["Mg", 0.9131, 0.9618, 0.2569], ["Mg", 0.239, 0.9987, 0.7254], ["Mg", 0.1241, 0.7863, 0.8754], ["Mg", 0.2731, 0.4863, 0.8528]]}, "structure_after_r2scan": {"lattice_angstrom": [[11.75, 0.052, 0.153], [0.052, 11.758, -0.001], [0.153, -0.001, 11.809]], "sites_fractional": [["Mg", 0.8769, 0.2325, 0.6935], ["O", 0.2702, 0.1507, 0.6447], ["O", 0.6996, 0.0162, 0.8831], ["O", 0.5472, 0.7352, 0.9098], ["In", 0.3781, 0.7804, 0.8896], ["O", 0.8655, 0.0524, 0.1093], ["O", 0.9532, 0.2342, 0.5402], ["Mg", 0.7678, 0.1819, 0.2829], ["O", 0.4694, 0.3183, 0.2727], ["In", 0.5943, 0.6822, 0.7415], ["Mg", 0.9677, 0.5406, 0.5111], ["Mg", 0.1027, 0.2864, 0.3623], ["Mg", 0.7417, 0.4067, 0.9386], ["Mg", 0.2239, 0.4465, 0.5884], ["In", 0.8197, 0.6668, 0.892], ["In", 0.5247, 0.0748, 0.8402], ["O", 0.1658, 0.1318, 0.4221], ["O", 0.5486, 0.1546, 0.0037], ["In", 0.1641, 0.3457, 0.0546], ["Mg", 0.962, 0.2949, 0.8922], ["O", 0.1894, 0.2711, 0.216], ["O", 0.0239, 0.4374, 0.3855], ["O", 0.7304, 0.251, 0.4408], ["O", 0.979, 0.8388, 0.1526], ["In", 0.158, 0.835, 0.1622], ["Mg", 0.5379, 0.7852, 0.5145], ["O", 0.7272, 0.7994, 0.7724], ["Mg", 0.4636, 0.3464, 0.6699], ["O", 0.6717, 0.5525, 0.8371], ["O", 0.4237, 0.0707, 0.3928], ["O", 0.6705, 0.6881, 0.5683], ["In", 0.2081, 0.0989, 0.2266], ["O", 0.9959, 0.4074, 0.1311], ["O", 0.8669, 0.9072, 0.6218], ["Mg", 0.6694, 0.9475, 0.2912], ["Mg", 0.4713, 0.2967, 0.956], ["O", 0.5798, 0.4099, 0.0048], ["O", 0.7865, 0.8, 0.0109], ["O", 0.6154, 0.4194, 0.6389], ["O", 0.191, 0.7996, 0.513], ["In", 0.0798, 0.53, 0.2454], ["Mg", 0.473, 0.1569, 0.2482], ["O", 0.2806, 0.5357, 0.2696], ["O", 0.0007, 0.156, 0.7687], ["O", 0.5076, 0.2384, 0.5328], ["O", 0.0711, 0.427, 0.8889], ["Mg", 0.9563, 0.7442, 0.3355], ["O", 0.9298, 0.2306, 0.2945], ["Mg", 0.5442, 0.5741, 0.9657], ["O", 0.472, 0.2376, 0.7963], ["O", 0.3019, 0.5764, 0.5087], ["O", 0.8304, 0.3519, 0.7953], ["Mg", 0.0947, 0.0745, 0.9359], ["O", 0.4365, 0.7767, 0.3876], ["Mg", 0.7688, 0.4741, 0.7066], ["O", 0.755, 0.1314, 0.6425], ["Mg", 0.8367, 0.7377, 0.1562], ["Mg", 0.6595, 0.8565, 0.9217], ["O", 0.0013, 0.6716, 0.9086], ["O", 0.2347, 0.818, 0.9947], ["Mg", 0.8436, 0.4673, 0.1715], ["Mg", 0.9172, 0.9136, 0.0167], ["Mg", 0.0224, 0.8355, 0.5477], ["O", 0.2595, 0.3361, 0.4646], ["O", 0.3122, 0.3952, 0.7169], ["O", 0.5502, 0.9927, 0.6854], ["Mg", 0.9485, 0.2356, 0.1285], ["Mg", 0.2972, 0.9927, 0.0046], ["O", 0.4549, 0.9443, 0.9465], ["O", 0.2641, 0.8431, 0.7671], ["Mg", 0.8116, 0.891, 0.4503], ["Mg", 0.1476, 0.9622, 0.4398], ["O", 0.1988, 0.6266, 0.7741], ["Mg", 0.9718, 0.9887, 0.7351], ["O", 0.3083, 0.3401, 0.9488], ["Mg", 0.0061, 0.5338, 0.0092], ["Mg", 0.8387, 0.1261, 0.4899], ["O", 0.1151, 0.701, 0.2913], ["In", 0.2707, 0.7017, 0.3751], ["Mg", 0.4957, 0.7359, 0.2299], ["In", 0.3213, 0.6048, 0.1058], ["O", 0.1466, 0.0108, 0.0888], ["O", 0.7216, 0.3789, 0.2512], ["O", 0.0987, 0.9813, 0.6206], ["O", 0.3741, 0.0601, 0.1578], ["Mg", 0.3953, 0.9255, 0.295], ["O", 0.633, 0.1087, 0.2095], ["O", 0.0179, 0.9303, 0.8806], ["In", 0.7259, 0.1309, 0.0294], ["Mg", 0.594, 0.3207, 0.3847], ["O", 0.3306, 0.7571, 0.1942], ["In", 0.1005, 0.1638, 0.5995], ["Mg", 0.2963, 0.2371, 0.8005], ["O", 0.455, 0.7333, 0.6561], ["O", 0.5138, 0.5966, 0.1394], ["Mg", 0.7216, 0.9711, 0.7078], ["Mg", 0.88, 0.3439, 0.417], ["O", 0.8203, 0.2774, 0.0178], ["Mg", 0.3246, 0.1846, 0.4847], ["O", 0.8266, 0.5327, 0.0152], ["O", 0.0668, 0.4726, 0.6179], ["O", 0.1631, 0.537, 0.0759], ["O", 0.376, 0.5923, 0.935], ["O", 0.545, 0.4859, 0.3882], ["O", 0.5447, 0.889, 0.2019], ["O", 0.2518, 0.083, 0.8693], ["O", 0.633, 0.9167, 0.4663], ["In", 0.037, 0.5513, 0.7669], ["In", 0.2805, 0.7107, 0.6389], ["In", 0.3684, 0.4439, 0.3822], ["O", 0.7944, 0.824, 0.294], ["Mg", 0.5174, 0.0067, 0.0903], ["O", 0.227, 0.9346, 0.2987], ["O", 0.9294, 0.7053, 0.5033], ["Mg", 0.8212, 0.7369, 0.6353], ["O", 0.8202, 0.4616, 0.53], ["O", 0.9059, 0.6086, 0.2351], ["O", 0.8709, 0.6069, 0.7255], ["O", 0.0561, 0.2171, 0.0021], ["O", 0.9911, 0.9082, 0.3995], ["In", 0.5738, 0.4362, 0.1805], ["In", 0.664, 0.5292, 0.4995], ["O", 0.7983, 0.0369, 0.3635], ["Mg", 0.6642, 0.263, 0.5954], ["In", 0.5414, 0.057, 0.5237], ["Mg", 0.9131, 0.9654, 0.2557], ["Mg", 0.2398, 0.9997, 0.7242], ["Mg", 0.1239, 0.7861, 0.8746], ["Mg", 0.27, 0.4868, 0.8547]]}, "run_times": ["r²SCAN and HSE06 on the channel's crystal in our DFT code (8 atoms): 8 s on 16 vCPUs (Intel Xeon).", "melt, quench and vibrations of the glass with PET-MAD, 6 runs (129 atoms): 2,327 to 3,607 s each on 4 vCPUs (AMD EPYC).", "r²SCAN relaxation of the glass in our DFT code, 6 runs (129 atoms): 152 to 751 s each on 16 vCPUs (Intel Xeon).", "levels of the glass in our DFT code, once with HSE06 and twice with dielectric-dependent PBE0, 6 runs (129 atoms): 602 to 876 s each on 16 vCPUs (Intel Xeon).", "melt and quench of the insulator on the channel with PET-MAD, 10 runs (296 atoms): 1,279 to 1,688 s each on 16 vCPUs (AMD EPYC).", "r²SCAN relaxation of the stack in our DFT code, 10 runs (392 atoms): 241 to 1,007 s each on 16 vCPUs (Intel Xeon)."]}